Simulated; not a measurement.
{"formula": "Li2AgSiF8", "space_group": "Cmmm", "property": "magnetic ground state among collinear orders", "method": {"name": "r²SCAN", "program": "dft", "known_error": "On insulators without a U in our tests, it told rightly whether a magnet has a net moment or is an antiferromagnet in 124 of 135, missed measured ordered moments by 0.4 μB on average, and gave an order to 9 of 22 that really have none. Its competing phases and elements may have used any of our builds. Put on one zero, their energies agreed within 0.13 meV per atom in nine of ten, but about one magnetic run in fifty ended in another state."}, "notes": ["The moments are spins alone, and a site's is that within a sphere whose radius is about 0.4 of its atom's shortest bond.", "A label such as F1 counts that element's sites, in the structure's order."], "caution": "Some of these results are doubtful; see the notes after them.", "values": {"magnetic_order": "antiferromagnetic", "kind_of_order_is_decided_in_this_method": true, "net_moment_μB_per_formula_unit": 0.0, "site_moments_μB": {"Ag": [0.53, -0.53], "F1": [0.12, -0.12]}, "list_of_orders": [{"order": "the ground state's order (spins opposed in half of the Ag–Ag pairs at 4.50 Å and all at 6.45 Å)", "energy_meV_per_magnetic_atom": -23}, {"order": "spins opposed in half of the Ag–Ag pairs at 4.50 Å and none at 6.45 Å", "energy_meV_per_magnetic_atom": -19.9}, {"order": "spins opposed in none of the Ag–Ag pairs at 4.50 Å and all at 6.45 Å", "energy_meV_per_magnetic_atom": -3.3}, {"order": "spins opposed in all of the Ag–Ag pairs at 4.50 Å and all at 6.45 Å", "energy_meV_per_magnetic_atom": -3.1}, {"order": "parallel spins", "energy_meV_per_magnetic_atom": 0}]}, "structure": {"cell": {"a": 6.318, "b": 6.413, "c": 6.454}, "sites": [["Li", "4k", 0, 0, 0.2502], ["Ag", "2b", 0.5, 0, 0], ["Si", "2c", 0.5, 0, 0.5], ["F", "4i", 0, 0.1864, 0], ["F", "4j", 0, 0.2381, 0.5], ["F", "8o", 0.3104, 0, 0.3117]], "relaxed_in": "r²SCAN", "starting_structure": "a calculated one from the Alexandria database"}, "ground_state": {"method": "r²SCAN", "program": "dft", "energy_above_hull_meV_per_atom": 48}, "notes_on_the_results": {"notes": ["By their coarse meshes of k-points, the list's energies can be several meV off.", "Spins are opposed in half of the Ag–Ag pairs at 4.50 Å and in all at 6.32 Å. The spins form alternating (111) layers, 3.7 Å apart.", "This is the lowest state found from seven collinear starts. The list's distances and energies, per Ag, are from rougher runs with fewer k-points, on the structure relaxed from parallel spins. With the full k-points, and relaxed only where that promised a gain, this state lies 23 meV per Ag below parallel spins. Relaxing this order promised next to no gain, so its structure is the one to which the parallel start relaxed. The list leaves out further states, from +0.2 up.", "Without a U, the gap in r²SCAN of a compound with moments on an open d shell can be several times too narrow."]}}